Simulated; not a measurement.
{"material": "amorphous SiO₂/largely crystalline HfO₂ with an oxide layer of 75% Ti and 25% Nb", "family": "dipole layers between amorphous silica and largely crystalline hafnia", "design": {"dopant": "Ti", "codopant": "Nb", "share": 25}, "added_cations_1e14_per_cm2": {"Nb": 1.81, "Ti": 5.44}, "method": "Learned potentials made this structure. NEP89 quenched the two films, and PET-MAD relaxed them, and then, with every mass set to 25 u, melted the middle of the stack at 5000 K, held it at 3200 K for 4.5 ps, cooled it to 1400 K in 9 ps and then to 100 K, and relaxed it. r²SCAN in our DFT code at 500 eV (PAW, Γ point, dipole correction) then relaxed it for up to 12 steps, towards 0.12 eV/Å. Atoms tagged 0 stayed where the potentials put them, and those tagged 2 moved as one body. The undoped stacks' and crystalline oxides' values were calculated beforehand in our DFT code, with the same PAW files. A threshold shift is the vacuum step of a blank, which is the same stack with a layer of HfO₂, less this stack's.", "check_against_measurements": {"summary": "This method missed its check against measured shifts twice. At first, against the stack with no layer, only three of La, Al, Y, Mg and Sc had the right sign, where four were asked. The blank was brought in after that, and Ti, Ta, Sr and three lanthanides were tried, the last with Y standing in for them in the melt. Differences between layers were then 0.32 V off (root mean square), where 0.25 was allowed and predicting no change gives 0.44. Against the blank, ten of the 11 shifts were too negative, and two of the three measured as positive weren't reproduced. The most negative shift was about twice the largest reported for it, and for the four new elements with negative measured shifts, differences were no better than predicting none. So the check supports a large change's direction, and not its size. Most measured doses are unknown, and two values are inferred from abstracts. The other elements, and the gap, thickness and energy, are unchecked.", "properties": {"threshold shift": {"bar": "missed, with differences between layers 0.32 V off, where 0.25 was allowed and predicting no change gives 0.44, and two of three measured positive shifts not reproduced", "least_change_taken_as_resolved": "0.75 V"}}}, "limits": "There is no silicon channel, gate metal or fixed charge, and the layer was put at the interface by hand. The potentials have no explicit long-range electrostatics. PET-MAD's energies favour large dipoles more than r²SCAN's do, so it probably exaggerates differences between layers. The slab's free faces can set its gap. The melt's height is fixed by an assumed volume for each oxide, which the added thickness mostly repeats.", "zero_of_the_shifts": "The blank only adds HfO₂ to HfO₂, which should shift nothing, yet its vacuum step lies 0.26 ± 0.05 V from that of the stack with no layer, for an unknown cause. So the zero of these shifts is unsure by about that much, and those from the blank were mostly more negative than the measured ones. This layer's mean shift is negative from the blank and positive from the stack with no layer, so the calculation doesn't show which way it moves a threshold.", "cells": 125, "threshold_shift_V": {"mean": -0.107, "standard_error": 0.066}, "added_thickness_angstrom": {"mean": 2.703, "standard_error": 0.024}, "slab_gap_r2SCAN_plus_HSE06_opening_eV": {"mean": 4.233, "standard_error": 0.055}, "energy_per_cation_from_crystalline_oxide_eV": {"mean": 0.129, "standard_error": 0.029}, "single_cells_shifts_V": [-0.93, 0.89, -0.35, -0.27, -0.9, 0.45, -0.2, -0.3, -0.47, 0.1, 1.34, 0.29, 0.21, 0.3, -0.38, 0.19, -0.34, -0.53, 0.26, 0.08, 0.64, 0.85, 1.11, 0.34, 1.72, 0.7, -0.87, -1.38, -1.28, -0.48, -0.42, -0.44, -0.93, 0.59, 0.54, -1.0, -0.45, 0.22, 0.49, -0.38, -0.24, 0.95, -0.75, -0.22, -0.76, 1.04, 0.06, 1.29, 0.02, 0.98, -0.39, -0.34, 1.02, -0.36, -0.38, 0.01, -1.03, -0.44, 0.06, 0.1, 0.57, -0.75, -0.09, 0.14, 0.08, -0.31, 1.08, -0.36, 0.24, 0.59, -0.38, 0.4, 0.94, -0.72, 0.15, -0.29, -1.61, -0.77, -0.73, -0.49, -0.3, 0.31, -0.39, -0.11, -1.02, 0.63, -1.0, -0.27, -0.24, -0.68, 0.26, 0.26, -0.48, -0.01, -2.44, -1.38, -0.61, -0.49, 0.15, -0.49, 0.8, 0.32, -0.14, -1.19, -0.75, 0.33, -0.6, 1.37, -1.17, -0.23, 1.12, 0.13, -0.33, -0.18, -0.02, -0.96, -1.19, -2.07, 0.05, 1.86, -0.39, 0.15, -0.17, -0.21, 1.09], "report": "Means over 125 cells, each ± its standard error. Learned potentials melted, quenched and relaxed them, and r²SCAN relaxed their middles further.\nLeft out: 2 because the gap was under 0.2 eV; 1 because an atom of the melt reached an outer face.\nThreshold shift from the blank: −0.11 ± 0.07 V. Single cells scatter by 0.74 V, with quartiles of −0.49, −0.21 and +0.30 V.\nThat is a dipole of −0.04 ± 0.02 D for each added cation, counted positive where the hafnia's side is positive.\nFrom the stack with no layer, the shift would be +0.15 ± 0.07 V. The check against measurements didn't settle which zero is better. The two zeros give opposite signs here.\nFormal ionic charges on the same atoms, with no electronic screening, would give −0.39 ± 0.33 V from the blank.\nIn 4 of the cells, HSE06 at fixed atoms moves the shift by −0.02 ± 0.04 V. That isn't included.\nNo measured shift was compared for Nb.\nMeasured with Ti alone, in other stacks: about +0.25 V for 1 nm of its oxide (Maeng et al., Applied Physics Letters 96, 082905, 2010).\nNb: effective coordination number 4.8, with Nb–O bonds of 1.92 Å. Of its oxygens, 24% also bind Si and 55% Hf. Its depths have a standard deviation of 1.8 Å.\nTi: effective coordination number 4.3, with Ti–O bonds of 1.87 Å. Of its oxygens, 31% also bind Si and 54% Hf. Its depths have a standard deviation of 1.8 Å.\nAgainst the stack with no layer, Si–O–Si bridges change by −1.6 ± 0.2 a cell, and oxygens on just one Si by +3.4 ± 0.4. Against the blank, whose HfO₂ itself opens about two bridges, they change by +0.4 ± 0.2 and −0.8 ± 0.4.\nThickness added to the stack with no layer: +2.70 ± 0.02 Å. The melt was held 2.57 Å taller, by an assumed 35.4 Å³ for each added cation with its oxygen, so this thickness mostly repeats an input.\nGap of the whole slab: 4.23 ± 0.06 eV, against 5.09 in the blank. It is r²SCAN's mean of 3.01 eV, plus the 1.22 eV that HSE06 adds in 4 of the cells.\nIn r²SCAN the highest filled state lies 95% on O, with 43% in the two unmelted outer layers. In r²SCAN the lowest empty state lies 63% on Ti, 22% on O, 11% on Nb, with 0% in the two unmelted outer layers. A state's shares are as our DFT code divides it among the atoms, and another division would give other shares.\nEnergy to take in a cation from Nb₂O₅ (space group 15, relaxed in r²SCAN in VASP) and TiO₂ (space group 136, relaxed in r²SCAN in VASP): +0.13 ± 0.03 eV. It includes what the fast quench leaves in the glass.\nr²SCAN's root mean square force on the melted atoms was 0.17 eV/Å before it relaxed them. The largest force left in a cell has a median of 0.10 eV/Å, and is at most 1.22.", "run_times": ["melt and quench of 2 cells with the learned potential PET-MAD, 64 runs (169 atoms): 2,472 to 5,498 s each on 4 vCPUs (AMD EPYC, Intel Xeon).", "r²SCAN relaxation in our DFT code, 127 runs (169 atoms): 113 to 826 s each on 16 vCPUs (AMD EPYC, Intel Xeon).", "HSE06 single point in our DFT code, 4 runs (169 atoms): 507 to 950 s each on 16 vCPUs (AMD EPYC, Intel Xeon)."]}